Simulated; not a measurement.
{"formula": "KZn2(BO3)Cl2", "space_group": "R32", "property": "point defect", "of": {"defect": "Be on B's site"}, "method": {"name": "r²SCAN supercell at one k-point, searched from several starting structures in PBEsol, corrected for its size, and set against HSE06's band edges", "program": "VASP 6.6.1, with our DFT code for the band edges and the permittivity, and pydefect 0.10.1 for the correction", "known_error": "Twenty-four acceptors' levels were 0.26 eV from measured ones on average, and mostly too deep, and localised holes were up to 0.8 eV too deep; formation energies were 0.5 eV off for Schottky and Frenkel pairs, nearly all in halides, and a like calculation of neutral oxygen vacancies was 0.8 eV off."}, "notes": ["Charges from +1 to −1 were calculated, in a supercell of 54 atoms whose images lie 9.9 Å apart. There, at one mean-value k-point, away from Γ, VASP relaxed nine defect structures with PBEsol, and then, with r²SCAN, the best at each charge that the defect held. A relaxation stops, often at its first step in the second functional, once it is predicted to gain under 4 meV more in the first or 8 meV in the second, and that gain is counted. One that runs out of steps may have up to 50 meV left. The size correction (after Kumagai and Oba) uses a static permittivity of 4.6 to 5.6 by axis.", "The remaining notes are on the crystal's structure and ground state.", "The gap in r²SCAN is typically 20 to 30% too narrow, by our tests."], "caution": "Some of these results are doubtful; see the notes after them.", "values": {"host_band_gap_eV": 5.59, "stable_charges": [0, -1], "further_charges_may_be_stable": true, "transition_levels": [{"charges": "0/-1", "above_valence_band_eV": 2.09, "below_conduction_band_eV": 3.5, "kind": "hole localised at the defect"}], "formation_energy_with_fermi_level_at_valence_band_top_eV": {"+1": 3.09, "0": 2.21, "-1": 4.29}, "formation_energy_with_fermi_level_in_mid_gap_eV": 1.5, "growth_for_these_energies": {"favours_the_defect": "most", "chemical_potentials_from_elements_at_0_K_eV": {"Be": -4.78, "B": -4.99}, "in_equilibrium_with": ["Cl₂ gas at 1000 K and 1 bar", "solid ZnO from the Materials Project", "solid BeO from the Materials Project", "solid KCl from the Materials Project"]}, "unpaired_electrons": {"0": 1, "-1": 0}, "capture_of_a_carrier": {"charge_before": 0, "captures": "electron", "zero_phonon_line_eV": 3.5, "relaxation_energy_eV": 0.96, "mean_phonon_energy_meV": 76, "huang_rhys_factor": null, "classical_barrier_to_nonradiative_capture_eV": 1.67, "emission_peak_if_radiative_eV": 2.54, "emission_width_at_300_K_eV": 0.67}}, "structure": {"cell": {"a": 4.948, "c": 26.383}, "sites": [["K", "3a", 0, 0, 0], ["Zn", "6c", 0, 0, 0.1944], ["B", "3b", 0, 0, 0.5], ["O", "9e", 0.2774, 0, 0.5], ["Cl", "6c", 0, 0, 0.2798]], "relaxed_in": "r²SCAN", "starting_structure": "a calculated one from the Materials Project"}, "ground_state": {"method": "r²SCAN", "program": "our DFT code", "energy_above_hull_meV_per_atom": 0, "magnetic_order": "none"}, "notes_on_the_results": {"notes": ["Aligned by the mean electrostatic potential, HSE06's valence-band top lies 0.91 eV below r²SCAN's, and its conduction-band bottom 0.34 eV above r²SCAN's, whose gap is 4.34 eV with the supercell's settings. Unless it is said below, a deep level stays put while those edges move, so its depth changes by that edge's shift.", "At the level (0/−1) the hole is localised on a single O (one with 1 Be and 2 Zn neighbours). Its energy is taken from the orbital that it empties, in the distorted cell with that orbital filled, since r²SCAN would spread it out, and moves with the valence-band top from r²SCAN to HSE06. It isn't known whether the defect can turn positive, since no starting structure put a second hole into the first one's distortion.", "At a charge of −1, it has 3 O at 1.51 Å, where B had 3 O at 1.37 Å. At a charge of 0 the defect has the localised hole. 72% of its orbital is on one O. The O's bond to Be, of 1.51 Å, lengthens by 0.08 Å, and its 2 bonds to Zn, of 1.87 Å, lengthen by 0.10 Å. Farther out, two K at 4.58 to 4.65 Å move most, by 0.20 Å outwards.", "At a charge of 0 the defect can capture an electron from the conduction-band bottom, which frees 3.50 eV. The atoms then move, by 3.9 amu^½ Å in mass-weighted distance, and give 0.96 eV to phonons, so the emission peaks at 2.54 eV. Of that relaxation, 0.40 eV is the correction for the cell's size, mostly for the ions' polarisation beyond it. The motion and its forces are only those within the cell. By the forces that set off that motion, the phonons' mean energy is 76 meV, and so the Huang–Rhys factor is 13. That makes the band 0.64 eV wide at half its height in the cold, and 0.67 eV at 300 K. The two states' parabolas cross 1.7 eV up, which is the classical barrier to capture without light. Any error in HSE06's gap passes into these energies. Stiff modes rule the phonons' mean energy, and far softer ones the atoms' motion, so that Huang–Rhys factor can't be trusted. In our tests in GaN, this method's emission peaks were 0.15 to 0.9 eV too low.", "By this method a hole also traps itself in the perfect crystal, by 0.42 eV, so no more than the rest of its depth binds it to the defect.", "Cl₂ and O₂ are taken as no richer than at 1000 K and 1 bar, and all else is at 0 K. With the Fermi level less than 1.29 eV below the conduction-band bottom its energy is below zero, so it would form until it had pushed the Fermi level back.", "Only the nearest neighbours are listed, so longer bonds may be left out. HSE06 often makes so wide a gap too narrow, by a few tenths of an eV or, in the widest, by over 2 eV, so levels may lie further from one edge or both than is given, and one just inside the true gap may be missed. The edges' error also passes into the formation energies of charged states, and of those with a shallow or localised carrier."]}, "run_times": {"this_property": ["Our DFT code, r²SCAN single point (9 atoms, 50 k-points): 5 s on 4 vCPUs (AMD EPYC).", "Our DFT code, HSE06 single point with band energies (9 atoms, 32 k-points, bands at 1 k-point): 23 s on 16 vCPUs (AMD EPYC).", "Our DFT code, r²SCAN single point with band energies (9 atoms, 108 k-points, bands at 4 k-points): 5 s on 4 vCPUs (AMD EPYC).", "Our DFT code, r²SCAN DFPT Γ-point phonons, permittivity and Born charges with their ground state (9 atoms, 50 k-points, further k-points of its own for the field's response): 16 s on 16 vCPUs (AMD EPYC).", "pydefect, finite-size charge corrections, 13 runs: 2 to 5 s each on 4 vCPUs (AMD EPYC), summing to 37 s.", "Its runs, timed or not, include those on the perfect crystal, and any on an element, but not those behind its hull of competing phases."]}}